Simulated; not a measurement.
{"property": "core-level binding energies and their shifts (XPS)", "surface": "amorphous HfO₂ with 6.7 F per nm²", "species": "SiF4 (silicon tetrafluoride), adsorbed whole. 3 of its F are each bonded to 1 Hf of the surface; its Si is bonded to 1 O of the surface. Within the slab 2 Hf–O bonds opened.", "structure_from": "r²SCAN+rVV10 in our DFT code relaxed it, after a search with a learned potential. It's the lowest structure found in which the adsorbate stays whole, and its reactions, which may lead lower, weren't searched for. In that functional it lies at -1.09 eV from the clean slab and the free adsorbate.", "series": ["Core levels after adsorption of the compounds SiX4 on amorphous HfO₂ with 6.7 F per nm², changing the ligands"], "slab": "The slab was cut from a glass that the learned potential PET-MAD-S 1.6 quenched from the melt, and that r²SCAN+rVV10 relaxed to zero stress. Its lower part is held, and carries three split water molecules. That potential placed the water, and annealed the slab, and r²SCAN+rVV10 then chose among several forms. The top's F atoms took the places of the hydroxyls from four split water molecules. Here its cell has 55 O, 28 Hf, 12 F, 6 H and Si in all, on 1.19 nm², which makes 0.84 of the added species per nm². This is one patch of 1.2 nm² of one glass, whose sites differ from each other and from other patches'. The clean face is metastable, as a rearranged form of a slab of 97 atoms lies about 0.3 eV lower in r²SCAN+rVV10.", "definition": "A binding energy is the energy that takes one electron out of that atom's core shell, with the other electrons relaxed and the nuclei held, as in the main line of an X-ray photoelectron spectrum (XPS). It counts from the clean face's vacuum level, with the substrate's own lines held where they are on the clean face, as spectra are aligned in practice. A measured spectrum counts from the sample's Fermi level, and so lies several eV lower, so it's the distances between the lines here, the substrate's included, that compare with one. A shift is this line less the other, so that a positive one is a higher binding energy. Its initial-state part is the change in the depth of the shell's Kohn–Sham level without a hole, and its final-state part is the rest, which is negative where the hole is better screened. Satellites, multiplets and vibrations are left out.", "method": "Plane-wave PAW DFT in VASP 6.6.1, in r²SCAN, HSE06 and PBEsol, all on that one structure, with a cutoff of 450 eV, real-space projectors, Gaussian smearing of 0.05 eV, the Γ point, and the Coulomb kernel cut off across the vacuum. The PAW files are O, Hf_sv_GW, F, H and Si_GW. Each energy is the difference of two self-consistent total energies, with and without the hole (ΔSCF). The hole is spherical and has no spin, and the rest of the core is frozen. The runs have no spin. The electron leaves the slab. Our own classical correction turns the thin slab, with a hole in every cell, into a thick solid with one hole. It treats the hole as a charge in a layered dielectric (after Komsa and Pasquarello, Phys. Rev. Lett. 110, 095505, 2013), whose permittivity is the slab's own answer to a field in r²SCAN. With a hole the bands' fillings are held, with few or no empty bands, so VASP's warnings of too few bands and of their order are expected. The energy is minimised until a step gains under 3 meV, or for at most 16 steps (twice, if those still gain over 30), in PBEsol from the ground state's orbitals, and then in each other functional from the last one's. That aims at the state which grows out of the ground state, though where the hole pulls an empty level down, electrons can drift into it. Charges are Bader's, from critic2, and count the hole's own. They're only a rough guide to a shift, since a hole makes its atom's basin swell, and the border between two atoms of one element moves easily. So a species' gain of Bader electrons overstates what the hole draws from the slab, most of all where its atom is bonded to the surface. A bond here is a distance within about 0.4 Å of the sum of two covalent radii.", "scale": "The calculation gives only differences, so each functional is made to match one measured line of each element, which no shift depends on: Si 2p3/2 at 107.1 eV in SiH4 gas (our estimate from the 107.3 eV that Ozaki et al., 2016 give for Si 2p, which we take for the doublet's centre); F 1s at 694.31 eV in HF gas (as given by Beach, 1985); O 1s at 539.9 eV in H2O gas (as given by Ozaki et al., 2016); Hf 4f7/2 at 14.2 eV from the Fermi level in hafnium (as given by the X-Ray Data Booklet), with HSE06 made to match r²SCAN on HfCl4 gas instead. ", "known_errors": "Our lab check was on OH, water and small molecules on oxides, half of them on TiO₂. r²SCAN missed 14 measured shifts between two lines of one element in one sample by 0.30 eV on average, or 11% of their mean size (HSE06 by 0.31 eV and PBEsol by 0.29 eV), and by 1.1 at most, and had the right sign in 14 of the 14 of 0.2 eV or more. It missed 4 distances between lines of unlike elements by 0.34 eV on average, or 0.16% (HSE06 by 0.26 eV and PBEsol by 0.53 eV), and by 0.5 at most. That met our own marks. It had no case like this one, with such a species on this sort of substrate, so these values' errors may be larger. A transition metal's own line in a compound is less sure: r²SCAN missed 6 measured shifts of Ti, Cr, Fe and Co between gases by 0.45 eV on average, or 18% (HSE06 by 0.30 eV). The scale of Hf is set in a metallic crystal, and carries over to other materials less well. On such scales r²SCAN's binding energies of gases were off from measurements by -0.1 to +0.1 eV for Sn, -1.2 to -0.3 eV for Ti, -1.1 to -0.3 eV for Cr, +0.3 to +0.4 eV for Fe and +0.2 to +0.9 eV for Co (at most 0.3%), and no other element was tested. A distance between such a line and another element's has that error too, and shifts between like compounds should be surer. On the molecules by which we chose the PAW files, r²SCAN's shifts differed on average from those of all-electron PySCF, whose whole core relaxes, by 0.18 eV for Si (7%; 6 molecules; 0.11 eV in the final-state part alone), 0.03 eV for F (3%; 8 molecules; 0.01 eV in the final-state part alone), 0.03 eV for O (2%; 8 molecules; 0.05 eV in the final-state part alone) and 0.04 eV for Hf (2%; 3 molecules; 0.25 eV in the final-state part alone). In tests on a few insulators and semiconductors, a line moved by 0.03 eV on average and 0.16 at most with the holes twice as far apart, at the same coverage (21 holes, in PBEsol); by 0.03 eV on average and 0.10 at most with a thicker slab (9 holes, in PBEsol); by 0.01 eV on average and 0.08 at most with a finer k-mesh (15 holes, in PBEsol); by 0.03 eV on average and 0.13 at most with a cutoff of 600 eV and exact projectors (9 holes, in r²SCAN). Between our thin slabs of one compound, the distance of the substrate's own lines from each other varies by up to about 0.4 eV (0.7 in SrTiO₃). No shift of a surface species from a free molecule was checked against measurements, and such a one also has the error of the face's vacuum level. The lines are for this coverage, and include the field of the species in the other cells. In three PBEsol tests outside metals, a quarter of the coverage moved a line by 0.14 to 0.37 eV, or 14 to 27% of the species' change to the vacuum level. A line also depends on its structure: bonds 0.02 Å shorter moved one molecule's Hf 4f by 0.22 eV.", "not_calculated": "The lines of 1 further sort of atom in or beside the species.", "substrate": {"about": "Its own lines are of a hole on one atom near the clean slab's middle, which is only 7 Å under its outermost atoms, moved by their initial-state shifts to the mean of that element's atoms there.", "binding_energy_eV": {"Hf 4f7/2": {"r²SCAN": 21.88, "HSE06": 21.89, "PBEsol": 21.55}, "O 1s": {"r²SCAN": 535.63, "HSE06": 535.63, "PBEsol": 535.78}}, "standard_deviation_of_those_atoms'_levels_in_r²SCAN_eV": {"Hf": 0.26, "O": 0.31}, "electronic_permittivity_in_the_slab's_middle_in_r²SCAN": 4.3, "change_of_the_vacuum_level_from_the_clean_face's_in_r²SCAN_eV": 0.62}, "lines": [{"line": "Si 2p3/2", "atom": "Si1", "which_is": "Si in SiF4, bonded to 4 F, and to O of the surface", "atoms_like_it_with_itself": 1, "bond_lengths_ang": {"F": [1.58, 1.63, 1.74, 1.76], "surface O": [1.64]}, "height_over_the_clean_face's_outermost_heavy_atom_ang": -1.3, "binding_energy_eV": {"r²SCAN": 109.47, "HSE06": 109.55, "PBEsol": 109.15}, "shifts": [{"from": "free SiF4's Si bonded to 4 F", "eV": {"r²SCAN": -2.4, "HSE06": -2.43, "PBEsol": -2.44}, "initial-state_part_in_r²SCAN_eV": -0.33, "final-state_part_in_r²SCAN_eV": -2.07}], "in_r²SCAN": {"bader_charge_without_and_with_the_hole_e": [3.26, 3.52], "species'_gain_of_bader_electrons_with_the_hole": 0.34, "correction_for_the_hole's_images_already_included_eV": 2.65}}, {"line": "F 1s", "atom": "F2", "which_is": "F in SiF4, bonded to Si, and to Hf of the surface", "atoms_like_it_with_itself": 3, "bond_lengths_ang": {"Si": [1.76], "surface Hf": [2.15]}, "height_over_the_clean_face's_outermost_heavy_atom_ang": -1.3, "binding_energy_eV": {"r²SCAN": 691.86, "HSE06": 691.8, "PBEsol": 691.8}, "shifts": [{"from": "free SiF4's F bonded to Si", "eV": {"r²SCAN": -2.71, "HSE06": -2.75, "PBEsol": -2.73}, "initial-state_part_in_r²SCAN_eV": -0.53, "final-state_part_in_r²SCAN_eV": -2.18}], "in_r²SCAN": {"bader_charge_without_and_with_the_hole_e": [-0.81, -0.03], "species'_gain_of_bader_electrons_with_the_hole": 0.19, "range_of_the_like_atoms'_initial-state_shifts_from_this_one_eV": [-0.01, 0.3], "correction_for_the_hole's_images_already_included_eV": 2.61}}, {"line": "F 1s", "atom": "F3", "which_is": "F in SiF4, bonded to Si", "atoms_like_it_with_itself": 1, "bond_lengths_ang": {"Si": [1.58]}, "height_over_the_clean_face's_outermost_heavy_atom_ang": 0.1, "binding_energy_eV": {"r²SCAN": 692.08, "HSE06": 692.04, "PBEsol": 692.04}, "shifts": [{"from": "free SiF4's F bonded to Si", "eV": {"r²SCAN": -2.49, "HSE06": -2.52, "PBEsol": -2.49}, "initial-state_part_in_r²SCAN_eV": -1.08, "final-state_part_in_r²SCAN_eV": -1.41}], "in_r²SCAN": {"bader_charge_without_and_with_the_hole_e": [-0.82, 0.01], "species'_gain_of_bader_electrons_with_the_hole": 0.17, "correction_for_the_hole's_images_already_included_eV": 2.87}}, {"line": "O 1s", "atom": "O4", "which_is": "surface O bonded to 2 Hf, and to Si of the species", "atoms_like_it_with_itself": 1, "bond_lengths_ang": {"Hf": [2.38, 2.38], "species Si": [1.64]}, "height_over_the_clean_face's_outermost_heavy_atom_ang": -2.8, "binding_energy_eV": {"r²SCAN": 536.59, "HSE06": 536.6, "PBEsol": 536.65}, "shifts": [{"from": "the substrate's own line", "eV": {"r²SCAN": 0.96, "HSE06": 0.97, "PBEsol": 0.87}, "initial-state_part_in_r²SCAN_eV": 0.24, "final-state_part_in_r²SCAN_eV": 0.72}], "in_r²SCAN": {"bader_charge_without_and_with_the_hole_e": [-1.51, -0.88], "correction_for_the_hole's_images_already_included_eV": 2.46}}, {"line": "Hf 4f7/2", "atom": "Hf5", "which_is": "surface Hf bonded to 6 O, and to F of the species", "atoms_like_it_with_itself": 1, "bond_lengths_ang": {"O": [2.01, 2.04, 2.05, 2.09, 2.22, 2.3], "species F": [2.52]}, "height_over_the_clean_face's_outermost_heavy_atom_ang": -3.7, "binding_energy_eV": {"r²SCAN": 22.29, "HSE06": 22.29, "PBEsol": 21.93}, "shifts": [{"from": "the substrate's own line", "eV": {"r²SCAN": 0.4, "HSE06": 0.4, "PBEsol": 0.37}, "initial-state_part_in_r²SCAN_eV": 0.32, "final-state_part_in_r²SCAN_eV": 0.08}], "in_r²SCAN": {"bader_charge_without_and_with_the_hole_e": [2.64, 2.79], "correction_for_the_hole's_images_already_included_eV": 2.31}}, {"line": "Hf 4f7/2", "atom": "Hf6", "which_is": "surface Hf bonded to 4 O and 2 F, and to F of the species", "atoms_like_it_with_itself": 1, "bond_lengths_ang": {"O": [2.0, 2.02, 2.1, 2.38], "F": [2.08, 2.15], "species F": [2.2]}, "height_over_the_clean_face's_outermost_heavy_atom_ang": -3.2, "binding_energy_eV": {"r²SCAN": 22.9, "HSE06": 22.93, "PBEsol": 22.5}, "shifts": [{"from": "the substrate's own line", "eV": {"r²SCAN": 1.01, "HSE06": 1.05, "PBEsol": 0.94}, "initial-state_part_in_r²SCAN_eV": 0.78, "final-state_part_in_r²SCAN_eV": 0.23}], "in_r²SCAN": {"bader_charge_without_and_with_the_hole_e": [2.71, 2.88], "correction_for_the_hole's_images_already_included_eV": 2.36}}, {"line": "Hf 4f7/2", "atom": "Hf7", "which_is": "surface Hf bonded to 5 O and F, and to F of the species", "atoms_like_it_with_itself": 1, "bond_lengths_ang": {"O": [1.97, 2.05, 2.15, 2.16, 2.38], "F": [2.16], "species F": [2.15]}, "height_over_the_clean_face's_outermost_heavy_atom_ang": -3.3, "binding_energy_eV": {"r²SCAN": 22.53, "HSE06": 22.54, "PBEsol": 22.16}, "shifts": [{"from": "the substrate's own line", "eV": {"r²SCAN": 0.64, "HSE06": 0.65, "PBEsol": 0.6}, "initial-state_part_in_r²SCAN_eV": 0.48, "final-state_part_in_r²SCAN_eV": 0.16}], "in_r²SCAN": {"bader_charge_without_and_with_the_hole_e": [2.68, 2.83], "correction_for_the_hole's_images_already_included_eV": 2.34}}], "agreement_of_the_functionals": {"shifts_whose_sign_they_agree_on": 7, "shifts_whose_sign_they_disagree_on": 0, "their_mean_span": "0.05 eV, or 4% of the shifts' mean size"}, "clean_face's_top_atoms'_binding_energies_in_r²SCAN_eV": ["F bonded to 2 Hf, 1.6 Å deep: 691.22", "Hf bonded to 5 O and F, 3.2 Å deep: 22.53", "O bonded to 3 Hf, 2.7 Å deep: 535.73", "F bonded to Hf, 0.0 Å deep: 690.53", "Hf bonded to 6 O and F, 3.5 Å deep: 22.35", "Hf bonded to 5 F and O, 1.8 Å deep: 23.44", "Hf bonded to 3 O and 4 F, 2.7 Å deep: 22.87", "Hf bonded to 4 O and 2 F, 3.4 Å deep: 22.77"], "structure": {"about": "In Å, with z along the outward normal. The atoms with lines are numbered, and the rest of the species and the slab's nearest atoms follow.", "cell_ang": [[11.045, 0.0, 0.0], [-0.301, 10.819, 0.0], [0.0, 0.0, 23.0]], "atoms": ["Si1 0.00 0.00 0.00", "F2 0.14 1.75 -0.05", "F3 -0.69 0.14 1.41", "O4 -0.60 -0.04 -1.52", "Hf5 2.32 -0.23 -2.48", "Hf6 -0.61 -2.37 -1.96", "Hf7 -0.60 2.30 -1.99", "F 1.62 -0.13 -0.06", "F -0.19 -1.72 0.10", "O -1.25 1.55 -3.70", "O -1.11 -1.84 -3.82", "O 1.38 1.53 -2.31", "O 1.36 -1.97 -1.98", "O 0.49 3.79 -2.89", "O 4.11 -0.25 -1.48", "F -1.42 -3.80 -0.67", "O 3.51 1.04 -3.63", "O 0.33 -4.16 -2.53", "F -2.61 -1.87 -1.33", "O -1.96 3.93 -2.38", "F -2.24 2.32 -0.57", "O 1.40 -0.66 -4.45", "O 3.50 -1.97 -3.41", "O -2.49 6.45 -3.68", "Hf -0.56 -0.08 -4.65", "Hf 2.28 -3.68 -2.78", "Hf 5.04 -2.06 -1.96", "Hf -0.91 5.17 -3.69", "Hf 5.31 1.25 -2.61", "O -3.86 2.10 -2.80", "Hf 2.39 3.04 -3.37", "Hf -3.45 -3.51 -0.41", "Hf -3.76 3.56 -1.37"]}, "run_times": ["the ground state of a slab in VASP, in PBEsol and then r²SCAN and then HSE06, with its answer to a field (102 atoms): 1,751 s on 16 vCPUs (Intel Xeon).", "a core hole of a slab in VASP, in PBEsol and then r²SCAN and then HSE06, 7 runs (102 atoms): 1,107 to 1,604 s each on 16 vCPUs (AMD EPYC, Intel Xeon)."]}